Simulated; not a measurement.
{"formula": "Pu4PS3", "space_group": "I4/mmm", "property": "magnetic ground state among collinear orders", "method": {"name": "r²SCAN", "program": "dft", "known_error": "On compounds of Ce, Yb and the actinides in our tests, it told rightly whether a magnet has a net moment or is an antiferromagnet in 29 of 41, and gave moments to 30 of 43 that have no magnetic order."}, "notes": ["The moments are spins alone, and a site's is that within a sphere whose radius is about 0.4 of its atom's shortest bond.", "A label such as Pu1 counts that element's sites, in the structure's order.", "The values with spin–orbit coupling rest on a further run, with no atom moved and the spins started along c. All the others leave it out. A small change in an actinide's spin doesn't show that the coupling matters little.", "A partly filled 5f shell has several states in r²SCAN, and a calculation can end in one that is up to 0.1 eV per atom above the lowest, with another gap and another ranking of the magnetic orders. In our tests, r²SCAN's volumes for metals with moments on plutonium ran from 6% too small to 10% too large.", "The moments on plutonium are the spins alone, without the orbital moment, which opposes the spin and is usually as large or larger. The real moments on plutonium, and their order, may be quite different, and in many such metals they vanish. With five 5f electrons plutonium's real moment is about 1 μB at most, and with six it is zero, so a larger spin here doesn't mean a larger real moment.", "DFT can miss strong correlation in the 5f bands of plutonium, so the real states at the Fermi level may be quite different.", "r²SCAN can give a metal moments that are too large, or that the real one lacks, and can choose the wrong order."], "caution": "Some of these results are doubtful; see the notes after them.", "values": {"magnetic_order": "antiferromagnetic", "kind_of_order_is_decided_in_this_method": true, "net_moment_μB_per_formula_unit": 0.0, "site_moments_μB": {"Pu1": [4.86, -4.86], "Pu2": [4.93, -4.93], "P": [0.15, -0.15, 0.0], "S1": [0.06, -0.06, 0.0], "S2": [0.06, -0.06, 0.0]}, "with_spin_orbit": {"sizes_of_spin_moments_μB": {"Pu": 4.68, "P": {"from": 0.0, "to": 0.14}}}, "without_it_on_the_same_k_points": {"sizes_of_spin_moments_μB": {"Pu": 4.9, "P": {"from": 0.0, "to": 0.15}}}, "list_of_orders": [{"order": "the ground state's order (spins opposed in 1/4 of the Pu1–Pu1 pairs at 4.03 Å, 1/4 of the Pu2–Pu2 pairs at 4.03 Å, 1/4 of the Pu1–Pu2 pairs at 4.03 Å, half of the Pu2–Pu2 pairs at 5.69 Å, half of the Pu1–Pu1 pairs at 5.69 Å and half of the Pu2–Pu2 pairs at 5.71 Å)", "energy_meV_per_magnetic_atom": -6.0}, {"order": "parallel spins", "energy_meV_per_magnetic_atom": 0}, {"order": "spins opposed in none of the Pu1–Pu1 pairs at 4.03 Å, none of the Pu2–Pu2 pairs at 4.03 Å, half of the Pu1–Pu2 pairs at 4.03 Å, 1/5 of the Pu2–Pu2 pairs at 5.69 Å, 1/3 of the Pu1–Pu1 pairs at 5.69 Å and all of the Pu2–Pu2 pairs at 5.71 Å", "energy_meV_per_magnetic_atom": 23}, {"order": "spins opposed in half of the Pu1–Pu1 pairs at 4.03 Å, half of the Pu2–Pu2 pairs at 4.03 Å, half of the Pu1–Pu2 pairs at 4.03 Å, all of the Pu2–Pu2 pairs at 5.69 Å, all of the Pu1–Pu1 pairs at 5.69 Å and all of the Pu2–Pu2 pairs at 5.71 Å", "energy_meV_per_magnetic_atom": 29}]}, "structure": {"cell": {"a": 5.672, "c": 11.356}, "sites": [["Pu", "4c", 0, 0.5, 0], ["Pu", "4e", 0, 0, 0.2489], ["P", "2a", 0, 0, 0], ["S", "2b", 0, 0, 0.5], ["S", "4d", 0, 0.5, 0.25]], "relaxed_in": "r²SCAN", "starting_structure": "a calculated one from the Alexandria database"}, "ground_state": {"method": "r²SCAN", "program": "dft", "energy_above_hull_meV_per_atom": 0}, "notes_on_the_results": {"notes": ["By their coarse meshes of k-points, the list's energies can be several meV off.", "Spins are opposed in 1/4 of the Pu1–Pu2 pairs at 4.00 Å and in 1/4 of the Pu1–Pu1 pairs at 4.01 Å. The spins form (112) layers 3.3 Å apart, two up and two down. The pairs that S bridges at over 140° are Pu–S–Pu at 5.67 Å (180°) and 5.70 Å (180°), half opposed.", "This is the lowest state found from 14 collinear starts. The list's distances and energies, per Pu, are from rougher runs with fewer k-points, on the structure relaxed from parallel spins. With the two compared states relaxed and with the full k-points, this state lies 10.1 meV per Pu below parallel spins. The list leaves out further states, from +51 up.", "In its magnetic order, a distortion strains the crystal by up to 1.2% and shifts atoms by up to 0.01 Å, which is averaged out in the structure that is given.", "Spin–orbit coupling takes the ground state's density of states at the Fermi level from 0.80 to 1.01 per eV per atom. So large a change may come from a sharp peak, and is then unreliable."]}}